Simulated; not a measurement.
{"series": "C in place of Si at the dislocations of 3C-SiC", "what_changes": "the dislocation", "about": "These values are gathered from the members' own records, and the series may have further members that aren't given here. A pair of members is compared in the methods that have both. The methods disagree on it if two put it in opposite orders, each by more than any stated margin, and it's otherwise too close to tell if one is within that margin. Signs are counted likewise. A percentage is null where the mean size is within the margin. Agreement between methods doesn't show that they're right.", "quantities": [{"quantity": "the binding energy at the best place found, with the Fermi level at mid-gap unless a note says otherwise, in eV (positive for attraction)", "methods_and_checks": ["Plane-wave PAW DFT, on periodic arrays of dislocations 1 to 4 nm apart. r²SCAN relaxed the structures, and the other methods are single points. This kind of calculation missed its small check against measurements. In Si, r²SCAN binds neutral O 44% and neutral B 90% more strongly than measured, and neutral Au 53% more weakly, though measurements average over sites. A weaker check of sites, mostly against images of nitride alloys, passed with 9 of 10: in eight cases in GaN, AlN and diamond (four from one experiment) r²SCAN puts the solute on the observed side of the core, as its size alone would, and in GaN it picks the dislocation that gathers more Al, but not the one that gathers more Mg. Binding energies in other hosts, and the charge levels, are unchecked."], "members": [{"member": "90° Shockley partial (C core; double period)", "r²SCAN": 0.94, "HSE06": 0.96, "dielectric-dependent r²SCAN hybrid": 0.97}, {"member": "90° Shockley partial (Si core; double period)", "r²SCAN": 1.51, "HSE06": 1.44, "dielectric-dependent r²SCAN hybrid": 1.53}, {"member": "30° Shockley partial (C core)", "r²SCAN": 0.64, "HSE06": 0.66, "dielectric-dependent r²SCAN hybrid": 0.66}, {"member": "30° Shockley partial (Si core)", "r²SCAN": 1.64, "HSE06": 1.61, "dielectric-dependent r²SCAN hybrid": 1.69}, {"member": "Lomer edge dislocation (C core)", "note": "Its record lists doubts.", "r²SCAN": 1.9, "HSE06": 1.89, "dielectric-dependent r²SCAN hybrid": 1.95}, {"member": "Lomer edge dislocation (Si core)", "note": "Its record lists doubts.", "r²SCAN": 2.02, "HSE06": 2.06, "dielectric-dependent r²SCAN hybrid": 2.07}, {"member": "perfect screw dislocation (glide set)", "note": "Its charge is +1 at the core and 0 in the perfect crystal.", "r²SCAN": 1.74, "HSE06": 1.59, "dielectric-dependent r²SCAN hybrid": 1.86}], "agreement": {"margin": 0.03, "all methods": {"on_each_member's_sign": {"agree": 7, "disagree": 0}, "on_each_pair's_order": {"agree": 20, "disagree": 0, "too_close_to_tell": 1}}, "HSE06 against r²SCAN": {"on_each_member's_sign": {"agree": 7, "disagree": 0}, "on_each_pair's_order": {"agree": 20, "disagree": 0, "too_close_to_tell": 1}, "mean_difference": -0.0257, "mean_absolute_difference_as_percent_of_the_mean_size": 3.3, "mean_absolute_difference_in_changes_between_members_as_percent_of_their_mean_size": 12.7}, "dielectric-dependent r²SCAN hybrid against r²SCAN": {"on_each_member's_sign": {"agree": 7, "disagree": 0}, "on_each_pair's_order": {"agree": 21, "disagree": 0}, "mean_difference": 0.0486, "mean_absolute_difference_as_percent_of_the_mean_size": 3.3, "mean_absolute_difference_in_changes_between_members_as_percent_of_their_mean_size": 6.0}}}]}